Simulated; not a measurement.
{"formula": "La2ZrS5", "space_group": "Pnma", "property": "relaxed structure and ground state", "method": {"name": "vdW-DF3-opt2", "program": "VASP 6.6.1", "in_general": "The crystal is relaxed with density functional theory in VASP, a plane-wave PAW code, using vdW-DF3-opt2, a nonlocal van der Waals functional, with spin. DFT starts from a learned potential's guess (PET-MAD or PET-OMat) where that lies near the starting structure, and from the starting structure too where the guess goes far. A few collinear magnetic orders are tried wherever a moment survives, and the relaxation keeps the starting symmetry unless such an order lowers it. All this is at 0 K, for perfectly ordered crystals, without zero-point energy, spin–orbit coupling or a Hubbard U. VASP gives the energies, forces and stresses, and our own optimiser moves the atoms and the cell, with the stress corrected for the finite cutoff."}, "structure": {"cell": {"a": 11.381, "b": 8.227, "c": 7.357}, "sites": [["La", "8d", 0.1707, 0.0021, 0.0631], ["Zr", "4c", 0.0109, 0.25, 0.5734], ["S", "4c", 0.0043, 0.25, 0.9428], ["S", "4c", 0.1947, 0.25, 0.3621], ["S", "4c", 0.2906, 0.25, 0.8432], ["S", "8d", 0.0713, 0.5357, 0.6803]], "relaxed_in": "vdW-DF3-opt2", "starting_structure": "a measured one from the Crystallography Open Database", "before_relaxation": {"space_group": "Pnma", "cell": {"a": 11.478, "b": 8.201, "c": 7.38}, "sites": [["La", "8d", 0.1712, 0.0018, 0.0584], ["Zr", "4c", 0.01, 0.25, 0.5709], ["S", "4c", 0.0044, 0.25, 0.9423], ["S", "4c", 0.1931, 0.25, 0.3594], ["S", "4c", 0.2915, 0.25, 0.84], ["S", "8d", 0.0736, 0.5347, 0.6777]]}}, "values": {"volume_Å3_per_atom": 21.53, "density_g_per_cm3": 5.1, "formation_energy_eV_per_atom": -2.15, "band_gap_eV": 1.07, "least_direct_gap_eV": 1.07, "magnetic_order": "none"}, "measured": ["Measured at 100 K: a = 11.478 Å, b = 8.201 Å and c = 7.380 Å (Raw and Ibers, Acta Crystallographica E, 2011; COD 2232987). The relaxed volume is 0.8% smaller. In the measured cell, the relaxed fractional coordinates put every atom within 0.04 Å of its measured place."], "notes_on_the_results": {"notes": ["Relaxed La₂ZrS₅: space group Pnma, 32 atoms in the primitive cell, 21.53 Å³ per atom, 5.10 g/cm³", "Neighbours: La has 9 S at 2.88 to 3.35 Å. Zr has 7 S at 2.57 to 2.73 Å. S1 has 1 Zr at 2.72 Å and 4 La (2 at 2.88 and 2 at 2.92 Å). S2 has 1 Zr at 2.61 Å and 4 La (2 at 2.97 and 2 at 3.01 Å). S3 has 1 Zr at 2.58 Å and 4 La (2 at 2.94 and 2 at 2.96 Å). S4 has 2 Zr at 2.57 and 2.73 Å (107° apart) and 3 La (1 at 3.05, 1 at 3.07 and 1 at 3.35 Å). The shortest La–Zr distance is 3.97 Å and La–La 4.00 Å.", "Formation energy: −2.150 eV per atom, from double hcp La (space group P6_3/mmc), hcp Zr (space group P6_3/mmc) and orthorhombic S₈ (space group Fddd).", "Magnetism: no moments survive from a start with parallel spins.", "Band gap (vdW-DF3-opt2): 1.07 eV, direct, at Γ."]}, "run_times": {"this_calculation": ["The learned potential PET-MAD, first guess at the structure, which DFT may not use (32 atoms): 15 s on 4 vCPUs (AMD EPYC).", "VASP, vdW-DF3-opt2 single point, 2 runs (32 atoms): 3.9 min (8 k-points, spin-polarised, light settings) and 5.1 min (36 k-points) on 32 vCPUs.", "The learned potential PET-OMat, finite-difference Hessian to precondition DFT's relaxation (32 atoms): 14 s on 4 vCPUs (AMD EPYC).", "VASP, vdW-DF3-opt2 relaxation (32 atoms, 8 k-points, 6 steps): 16 min on 32 vCPUs (Intel Xeon).", "VASP, vdW-DF3-opt2 single point with band energies (32 atoms, 18 k-points, bands at 65 k-points): 19 min on 32 vCPUs (AMD EPYC).", "Together these used 23 vCPU-hours."]}}